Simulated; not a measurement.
{"formula": "NaAgCaBr4", "space_group": "Imma", "property": "refractive index and optical absorption", "method": {"name": "r²SCAN+rVV10 by independent particles, moved to HSE06's gap, without excitons, local fields, phonons or spin–orbit coupling", "program": "dft", "known_error": "In our tests on 54 crystals with direct gaps over 1.2 eV, it missed the refractive index measured below the gap by 3% on average, while Abbe numbers were about a quarter too high, and absorption near the edge was often only half the measured."}, "notes": ["The onsets rest on HSE06's gap, which is too narrow in such halides, and leave out excitons, which lower a real edge and so take back part of that error. In our tests on five, that gap lay from 1.5 eV under the measured edge of absorption to 0.3 above it.", "The remaining notes are on the crystal's structure and ground state.", "r²SCAN+rVV10 puts Cu's and Ag's filled d levels too high, so such a compound's gap is typically 1 to 2 eV too narrow, and can close."], "caution": "Some of these results are doubtful; see the notes after them.", "structure": {"cell": {"a": 8.24, "b": 8.597, "c": 11.802}, "sites": [["Na", "4c", 0.25, 0.25, 0.25], ["Ag", "4e", 0, 0.25, 0.6448], ["Ca", "4a", 0, 0, 0], ["Br", "8h", 0, 0.0156, 0.2418], ["Br", "8i", 0.2385, 0.25, 0]], "relaxed_in": "r²SCAN+rVV10", "starting_structure": "a calculated one from the Alexandria database"}, "values": {"refractive_index_at_long_wavelengths": 1.79, "electronic_permittivity": 3.2, "refractive_index_at_589_nm": 1.83, "refractive_index_at_589_nm_by_polarisation": {"along a": 1.81, "along b": 1.84, "along c": 1.83}, "birefringence_at_long_wavelengths": 0.023, "birefringence_at_589_nm": 0.024, "abbe_number": 30, "onset_of_direct_absorption_at_1_per_μm_eV": 4.37, "onset_above_band_gap_eV": 0.05, "onset_of_direct_absorption_at_10_per_μm_eV": 5.4, "direct_absorption_at_589_nm_per_μm": 0, "efficiency_of_an_ideal_solar_cell_0.5_μm_thick_by_direct_absorption_percent": 0.0}, "ground_state": {"method": "r²SCAN+rVV10", "program": "dft", "energy_above_hull_meV_per_atom": 26, "magnetic_order": "none"}, "notes_on_the_results": {"notes": ["Every transition is moved up by 0.85 eV, which makes the least direct gap 4.32 eV, as in HSE06. That is also its band gap.", "The transition across r²SCAN+rVV10's least direct gap, at Γ, is allowed: its Kane energy 2|p|²/m is 1.67 eV, as a mean over polarisations (0.00 along a, 0.00 along b and 5.0 along c). Another strong transition lies only 0.05 eV higher, and isn't counted.", "The polarisations' onsets lie close together: their spread, from where one reaches 1 per μm to where all do, is 0.06 eV.", "Up to 11 eV, the mean ε₂, smoothed by 0.1 eV, has peaks of 2.5 at 6.1 eV and 5.3 at 8.7 eV.", "Spin–orbit coupling, which is left out, narrows the band gap by 0.07 eV, and may move the onsets by as much."]}, "run_times": {"this_property": ["HSE06 single point with band energies (14 atoms, 16 k-points, bands at 3 k-points): 18 s on 16 vCPUs (Intel Xeon).", "r²SCAN+rVV10 single point with independent-particle optics (14 atoms, 48 k-points, 150 bands, k·p interpolation between the k-points): 1.9 min on 4 vCPUs (Intel Xeon).", "r²SCAN+rVV10 single point with independent-particle optics (14 atoms, 48 k-points, 1 k-point for the optics, 41 empty bands): 29 s on 4 vCPUs (Intel Xeon).", "Together these used 14 vCPU-minutes."]}}